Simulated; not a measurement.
{"step": "chain-C6* → CCCCC* + C*", "abbreviations": {"chain-C6": "a chain of bare carbon atoms, C6"}, "face": "C54-TiSi₂(111)", "about": "Part of a survey of atoms and small clusters of C, B, Si and P, some with N or O, which a precursor or co-reactant might leave in the thermal atomic layer deposition of TiSi2 on itself. The slab was cut from the crystal at rev-vdW-DF2's lattice (a = 4.805, b = 8.267, c = 8.541 Å), and is 6.9 Å thick, with its lowest 42% of atoms held and Si outermost. In rev-vdW-DF2 it had the lowest surface energy of 26 endings of 9 low-index faces that aren't polar, each in its smallest cell, at chemical potentials midway between those of the film's equilibria with its two neighbouring solids. In rev-vdW-DF2's tests of this slab with Cl, CO and an adatom, a finer k-mesh than the energies' moved an energy of adsorption by up to 0.01 eV (1.1%), a wider cell (where the site was the same) by 0.006 eV (0.5%), and more held layers by 0.04 eV (3.5%), where the percentages are of those energies' mean size. The film is taken to be this form of the crystal, though it may grow in another, or be amorphous.", "method": "Plane-wave PAW DFT in our DFT code. rev-vdW-DF2 made the structures and vibrations, from starts that learned potentials proposed, and r²SCAN+rVV10, optB88-vdW and RPBE are single points on those structures. optB88-vdW is close kin to rev-vdW-DF2, so their agreement shows little, and RPBE has no dispersion, so it binds large fragments too weakly. A star marks what is adsorbed. Each fragment is alone in its cell on a clean face, where a film that grows is crowded and rough. Energies are electronic, with no zero-point energy unless they say so. The slab is Ti24Si48, with its lowest 30 atoms held, in a cell of 1.36 nm² by 22.5 Å, with a dipole correction. Its k-mesh is 2×2 shifted for structures and 3×3 for energies, which are extrapolated from a Gaussian smearing of 0.2 eV. Each energy had a search for lower electronic states. rev-vdW-DF2's also tested for a magnet, and the other methods have spin only where it found one. Wavenumbers are with the slab held still, so by the reduced mass the stretch of a bond to one of its atoms is too low, by up to about half where that atom is much the lighter. Reactants and products are each at their lowest found, and apart, from runs that aren't among those timed here. Atoms count as bonded within 1.22 times the sum of their covalent radii plus 0.1 Å, and hollows of different stacking aren't told apart.", "search": "The learned potential PET-MAD began 18 scans and 40 guesses with the bonds half made, and refined the lowest, which it also tried at 24 other places. Another learned potential climbed from 32 copies of the lowest tops. DFT tried 2 of the lowest paths, and a lower one may exist. Moves between sites and conformers are taken to be faster than the step. One calculator jumped between all these structures, which is the likely cause of any warning on its trajectory's energy.", "known_errors": ["Against 15 barriers of small molecules on Ru, Rh, Ir and NiAl, derived from measurements (three are those of functionals that match molecular beams, one of them RPBE), the mean absolute error was 0.41 eV (46% of the mean size) in rev-vdW-DF2, 0.50 (55%) in r²SCAN+rVV10, 0.35 (39%) in optB88-vdW and 0.16 (18%) in RPBE. On average rev-vdW-DF2 put the 7 from the gas 0.56 eV (77%) too low, the 5 splittings on the surface 0.29 eV (31%) too low and the 3 recombinations 0.28 eV (22%) too high. In rev-vdW-DF2, 29 differences between them of over 0.2 eV (0.87 on average) were 58% off, and 86% had the right sign. So rev-vdW-DF2 missed our pass mark (0.2 eV and 25%, with differences under 50% off and 85% right in sign). RPBE met it. Trends between faces are barely tested. No measured case had a halogen, a precursor or a large ligand, or was on Mo or a silicide.", "No measured case had B, Si, P, a bare cluster or a C–C scission, and the error in an energy of formation grows with each atom.", "A random 162 steps were searched again on PET-MAD alone, about three times as hard and from another seed. In rev-vdW-DF2 its top was over 0.1 eV lower (about 14% of a typical barrier) in 24, and that much higher in 11. Only 10 of the lower ones were converged saddles that lead to the products, and those were at most 0.5 eV lower.", "As a test of the program alone, VASP made r²SCAN+rVV10 single points on the same structures for 1099 steps of smaller fragments without spin. Its barriers differed from our DFT code's by a mean 0.004 eV (0.6% of their mean size), and by at most 0.03."], "outcome": "The top is a saddle that was converged on DFT's forces, with a negative curvature along its mode. DFT relaxations from its two sides gave the structures before and after it. Those could stop at 0.05 eV/Å, so either may be a shelf and no true minimum.", "top_above_the_reactants_eV": {"rev-vdW-DF2": 1.33, "r²SCAN+rVV10": 1.38, "optB88-vdW": 1.21, "RPBE": 1.43, "range": "0.22 eV, 16% of their mean size (0.17 eV without RPBE)"}, "reaction_energy_eV": {"rev-vdW-DF2": -0.27, "r²SCAN+rVV10": -0.3, "optB88-vdW": -0.34, "RPBE": -0.26, "range": "0.08 eV, 27% of their mean size (0.07 eV without RPBE)", "signs": "agree"}, "rates": {"about": "By transition-state theory, at kT/h over the highest in free energy of the top and the two sides, with no tunnelling, diffusion or count of equivalent paths. Where two fragments meet, a constant is per site, and is to be multiplied by both coverages. The adsorbate's atoms vibrate harmonically on a rigid slab, with imaginary modes and those under 50 cm⁻¹ raised to that, which understates the entropy of what is loosely bound.", "°C": [200, 300, 400], "forward": {"rev-vdW-DF2_zero_point_change_to_the_top_eV": -0.09, "rev-vdW-DF2_prefactor_over_the_top_at_300_°C_per_s": "2.1e+13", "log10_rate_constant_per_s": {"rev-vdW-DF2": [0.0, 2.4, 4.1], "r²SCAN+rVV10": [-0.6, 1.9, 3.7], "optB88-vdW": [1.2, 3.4, 5.0], "RPBE": [-1.1, 1.5, 3.3], "range": [2.3, 1.9, 1.7], "range_without_RPBE": [1.8, 1.5, 1.3]}}, "backward": {"rev-vdW-DF2_zero_point_change_to_the_top_eV": -0.07, "rev-vdW-DF2_prefactor_over_the_top_at_300_°C_per_s": "2.3e+13", "log10_rate_constant_per_s": {"rev-vdW-DF2": [-3.1, -0.1, 2.0], "r²SCAN+rVV10": [-4.0, -0.9, 1.3], "optB88-vdW": [-2.5, 0.3, 2.3], "RPBE": [-4.0, -0.9, 1.3], "range": [1.5, 1.2, 1.0], "range_without_RPBE": [1.5, 1.2, 1.0]}}}, "in_rev-vdW-DF2": {"apart": {"chain-C6*": "C to 2 Si and 1 Ti; C to 1 Si and 1 Ti (×2); C to 1 Si and 2 Ti (×2); C to 2 Si and 3 Ti", "C*": "C to 3 Si and 2 Ti", "CCCCC*": "C to 2 Si and 1 Ti; C to 1 Si and 1 Ti (×2); C to 1 Si and 2 Ti; C to 2 Si and 2 Ti"}, "along_the_path": {"before": {"eV_against_the_top_on_the_structures_mesh": -0.72, "parting_C1–C2_Å": 1.51, "bonded": "C to 2 Si and 1 Ti; C to 1 Si and 2 Ti (×2); C to 1 Si and 1 Ti (×2); C to 2 Si and 2 Ti"}, "top": {"eV_against_the_top_on_the_structures_mesh": 0.0, "parting_C1–C2_Å": 2.25, "bonded": "C to 2 Si and 2 Ti (×2); C to 1 Si and 2 Ti (×2); C to 1 Si and 1 Ti (×2)"}, "after": {"eV_against_the_top_on_the_structures_mesh": -0.26, "parting_C1–C2_Å": 3.06, "bonded": "C to 2 Si and 2 Ti (×2); C to 1 Si and 1 Ti (×3); C to 1 Si and 2 Ti"}}, "at_the_top": {"bonds_to_the_slab_Å": {"C1–Si(s)": [1.82, 1.85], "C1–Ti(s)": [2.2, 2.35], "C2–Si(s)": [1.85], "C2–Ti(s)": [2.22, 2.64], "C3–Si(s)": [2.0], "C3–Ti(s)": [2.22], "C4–Si(s)": [1.99, 2.36], "C4–Ti(s)": [2.18, 2.6], "C5–Si(s)": [1.87], "C5–Ti(s)": [2.34], "C6–Si(s)": [1.88], "C6–Ti(s)": [2.09, 2.31]}, "own_bonds_Å": {"C2–C3": 1.37, "C3–C4": 1.48, "C4–C5": 1.47, "C5–C6": 1.39}, "bader_charge_e": -6.38, "bader_charges_e": {"C1": -2.01, "C2": -0.97, "C3": -0.62, "C4": -0.81, "C5": -0.74, "C6": -1.23}, "work_function_eV": {"clean": 4.68, "with_it": 4.71}, "d_band_centre_of_the_bonded_atoms_when_clean_eV": 1.09, "largest_move_of_a_slab_atom_Å": 1.41, "wavenumbers_cm-1": "330i 247 306 336 364 388 412 465 485 504 557 604 711 802 890 1032 1296 1355", "structure_Å": "C1 0.00 0.00 0.08; C2 2.21 0.20 0.44; C3 2.84 -1.00 0.67; C4 4.19 -1.56 0.41; C5 4.16 -3.00 0.69; C6 5.15 -3.85 0.23; Ti(s) 0.90 0.64 -1.82; Ti(s) -2.09 -0.09 -0.99; Si(s) -0.12 -1.70 -0.56; Si(s) -0.57 1.75 0.27; Ti(s) 3.78 -0.05 -1.11; Si(s) 2.43 2.00 0.05; Si(s) 2.29 -2.92 0.70; Ti(s) 3.99 -3.14 -1.64; Si(s) 5.88 -1.37 -0.62; Ti(s) 6.86 -3.83 -0.97; Si(s) 5.21 -5.72 0.04"}}, "doubts": ["Some of these results are doubtful; see the notes after them."], "notes_on_the_results": {"doubts": ["chain-C6* moves an atom of the slab by 0.92 Å, so it doesn't simply lie on the face as that was cut.", "C* moves an atom of the slab by 1.31 Å, so it doesn't simply lie on the face as that was cut.", "The top moves an atom of the slab by 1.41 Å, so it doesn't simply lie on the face as that was cut."]}, "run_times": ["a search for a fragment's poses with the learned potential PET-MAD (78 atoms): 663 s on 16 vCPUs (Intel Xeon).", "a search for a step's saddles with the learned potential PET-MAD (78 atoms): 1,072 s on 16 vCPUs (AMD EPYC).", "rev-vdW-DF2 search for a saddle and its ends in our DFT code, with the learned potential PET-MAD choosing the steps (78 atoms): 481 s on 16 vCPUs (AMD EPYC).", "rev-vdW-DF2 relaxation of a slab in our DFT code (72 atoms): 25 s on 16 vCPUs (AMD EPYC).", "rev-vdW-DF2 single point on a slab in our DFT code, with a search for lower electronic states, 3 runs (72 to 78 atoms): 15 to 276 s each on 16 vCPUs (AMD EPYC, Intel Xeon).", "r²SCAN+rVV10 single point on a slab in our DFT code, with a search for lower electronic states, 2 runs (72 to 78 atoms): 68 to 86 s each on 16 vCPUs (AMD EPYC).", "optB88-vdW single point on a slab in our DFT code, with a search for lower electronic states, 2 runs (72 to 78 atoms): 23 to 37 s each on 16 vCPUs (AMD EPYC).", "RPBE single point on a slab in our DFT code, with a search for lower electronic states, 2 runs (72 to 78 atoms): 28 to 31 s each on 16 vCPUs (AMD EPYC).", "searches for saddles and their ends with a learned potential, and not DFT (78 atoms): 21 s on one shared H100.", "rev-vdW-DF2 force constants of an adsorbate by finite differences in our DFT code (78 atoms): 543 s on 16 vCPUs (Intel Xeon)."]}